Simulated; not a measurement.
{"formula": "LaPdCuAl5", "space_group": "Imm2", "property": "electron–phonon coupling and superconductivity", "method": {"name": "Harmonic phonons and their coupling to the electrons by linear response in r²SCAN, without spin–orbit coupling, and then the isotropic Eliashberg equations, with an assumed μ* of 0.13, the conventional value (arXiv:cond-mat/9604124), which we take at the phonons' root mean square energy", "program": "dft", "known_error": "In our tests on 39 superconductors it gave 0.3 to 5.5 times the measured transition temperature, and typically 1.3 times, on 20 its λ was typically 1.5 times the value inferred from experiment, and a few metals that hardly superconduct, or don't, got transitions of up to 12 K."}, "notes": ["The mesh of phonons stands for a supercell 12 Å wide. The electrons' smearing of 0.4 eV, with which the phonons were calculated, can hide a weak charge-density wave. For the sums over the Fermi surface, the phonons and their coupling were interpolated onto a much denser mesh.", "A transition temperature of zero means that none was found down to 0.1 K.", "Our own script gets the gap at 0 K, which is Δ and not 2Δ, from the isotropic transition by Mitrović's fit, the coherence length from that gap, and the penetration depth from λ and the plasma energy, as means over directions for a crystal without defects."], "caution": "Some of these results are doubtful; see the notes after them.", "structure": {"cell": {"a": 4.089, "b": 7.204, "c": 9.81}, "sites": [["La", "2a", 0, 0, 0], ["Pd", "2b", 0, 0.5, 0.2335], ["Cu", "2b", 0, 0.5, 0.7486], ["Al", "2b", 0, 0.5, 0.9887], ["Al", "4d", 0, 0.1865, 0.3425], ["Al", "4d", 0, 0.1884, 0.6459]], "relaxed_in": "r²SCAN", "starting_structure": "a calculated one from the Open Quantum Materials Database"}, "values": {"electron_phonon_coupling_lambda": 0.36, "lambda_by_the_element_that_moves": {"La": 0.09, "Pd": 0.05, "Cu": 0.04, "Al": 0.17}, "three_lowest_branches_share_of_lambda_percent": 28, "most_strongly_coupled_share_of_the_zone_that_gives_half_of_lambda_percent": 43, "superconducting_temperature_K": 0.13, "superconducting_temperature_at_other_mu_star_K": {"0.10": 0.39, "0.16": 0}, "superconducting_temperature_anisotropic_K": 0.15, "superconducting_temperature_by_mcmillans_formula_K": 0.15, "superconducting_temperature_by_allen_and_dynes_formula_K": 0.15, "superconducting_gap_meV": 0.019, "london_penetration_depth_nm": 51, "coherence_length_nm": 5200, "sommerfeld_coefficient_with_phonon_enhancement_mJ_per_K2_per_mol_of_formula_units": 8.2, "states_of_both_spins_at_fermi_level_per_eV_per_atom": 0.32, "plasma_energy_eV": 4.5, "root_mean_square_fermi_speed_1e6_m_per_s": 0.66, "coupling_weighted_logarithmic_mean_phonon_energy_meV": 17, "coupling_weighted_root_mean_square_phonon_energy_meV": 22, "lambda_times_mean_square_phonon_energy_meV2": 180, "phonon_energy_below_which_half_of_lambda_lies_meV": 17, "highest_phonon_energy_meV": 52}, "ground_state": {"method": "r²SCAN", "program": "dft", "energy_above_hull_meV_per_atom": 0, "magnetic_order": "none"}, "notes_on_the_results": {"notes": ["The anisotropic transition temperature is from equations that let the gap vary over the Fermi surface, and follow the density of states away from the Fermi level. At a quarter of that temperature, the middle 90% of the states at the Fermi level have gaps of 0.018 to 0.026 meV, a spread of 34% of their mean. With a transition under 1 K, that spread is unsure, and isn't among the values.", "With an eighth of the points on the mesh for the Fermi surface, λ comes out 1% lower, and the transition within 0.1 K. The full mesh's density of states is within 3% of the converged one. The phonons' own mesh wasn't refined. At q = (0.5, 0, 0.5) and q = (0.5, 0.5, 0) in the reciprocal axes of the cell that is given, where a distortion would double the primitive cell, the phonons are merely interpolated, so an instability there could be missed."]}, "run_times": {"this_property": ["r²SCAN single point, 2 runs (8 atoms): 8 s (72 k-points) and 33 s (640 k-points) on 4 vCPUs (Intel Xeon).", "r²SCAN relaxation (8 atoms, 288 k-points, 4 steps): 17 s on 16 vCPUs (Intel Xeon).", "r²SCAN DFPT electron–phonon coupling with its ground state, Boltzmann resistivity and Eliashberg equations (8 atoms, 324 k-points, 12-point q-mesh, 6,144-point fine k- and q-mesh): 32 min on 60 vCPUs (Intel Xeon).", "Together these used 32 vCPU-hours."]}}